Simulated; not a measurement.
{"formula": "Pt2HfGe", "space_group": "Cmcm", "property": "relaxed structure and formation energy", "method": {"name": "r²SCAN", "program": "our DFT code", "known_error": "On alloys and other crystals with few anions or none in our tests, it missed measured formation enthalpies by 0.05 eV per atom and volumes by 1.5% on average. Its competing phases and elements may have used any of our builds. Put on one zero, their energies agreed within 0.13 meV per atom in nine of ten, but about one magnetic run in fifty ended in another state."}, "notes": ["A learned potential took the relaxation's first steps, and DFT finished it. No distortion of lower symmetry was looked for, except any that an order of spins or orbitals brings, so the crystal may be unstable against one.", "The values with spin–orbit coupling rest on a further run, with no atom moved. All the others leave it out. In our tests on six compounds, our DFT code and VASP differed by 0.01 eV per atom on average in the coupling's effect on the formation energy.", "The hull is built from a list of measured and predicted phases of these elements, in the same method. Most of those were relaxed by a learned potential and then loosely by DFT, which in a few left the potential's cell as it was.", "In our tests the cohesive energies of 22 transition metals missed by 0.4 eV per atom on average, and a compound carries its elements' errors in proportion.", "The states at the Fermi level are averaged over about 0.1 eV.", "The formation energy is relative to fcc Pt, hcp Hf and diamond Ge.", "Our list of phases has no other structure of this formula, so none was compared."], "values": {"formation_energy_eV_per_atom": -0.896, "energy_above_hull_meV_per_atom": 100, "cohesive_energy_eV_per_atom": 6.3, "band_gap_eV": 0.0, "states_at_fermi_level_per_eV_per_atom": 0.42, "unenhanced_sommerfeld_coefficient_mJ_per_K2_per_mol_of_atoms": 0.98, "density_g_per_cm3": 15.99, "volume_Å3_per_atom": 16.65, "magnetic_order": "none", "formation_energy_with_spin_orbit_eV_per_atom": -0.874, "band_gap_with_spin_orbit_eV": 0.0, "states_at_fermi_level_with_spin_orbit_per_eV_per_atom": 0.41, "dimensions_of_bonding": 3, "is_polar": false, "nearest_neighbours_Å": {"Pt–Ge": 2.49, "Hf–Ge": 2.83}, "neighbours": {"Pt": "3 Ge (1 at 2.49 and 2 at 2.58 Å), 4 Pt (1 at 2.71, 1 at 2.80 and 2 at 3.14 Å) and 4 Hf (2 at 2.94 and 2 at 2.97 Å)", "Hf": "3 Ge (1 at 2.83 and 2 at 2.90 Å), 8 Pt (4 at 2.94 and 4 at 2.97 Å) and 2 Hf at 3.62 Å [2 more Pt at 3.51 Å]", "Ge": "6 Pt (2 at 2.49 and 4 at 2.58 Å) and 3 Hf (1 at 2.83 and 2 at 2.90 Å)"}, "shortest_distances_of_other_pairs_Å": {"Ge–Ge": 3.81}, "lowest_mixture_of_other_formulas": [{"formula": "HfPtGe", "space_group": "F-43m", "share_of_atoms": 0.5, "formation_energy_eV_per_atom": -1.07, "structure_is_by_analogy": true}, {"formula": "HfPt3", "space_group": "P6_3/mmc", "share_of_atoms": 0.333, "formation_energy_eV_per_atom": -1.15, "structure_is_from": "the Materials Project"}, {"formula": "PtGe", "space_group": "Pnma", "share_of_atoms": 0.167, "formation_energy_eV_per_atom": -0.471, "structure_is_from": "the Materials Project"}], "energy_above_that_mixture_meV_per_atom": 100}, "structure": {"cell": {"a": 3.807, "b": 10.031, "c": 6.976}, "sites": [["Pt", "8f", 0, 0.1305, 0.0491], ["Hf", "4c", 0, 0.4509, 0.25], ["Ge", "4c", 0, 0.7331, 0.25]], "relaxed_in": "r²SCAN", "before_relaxation": {"source": "a guess, made by putting other elements into a known structure and scaling its cell", "space_group": "Cmcm", "cell": {"a": 3.899, "b": 9.845, "c": 7.017}, "sites": [["Pt", "8f", 0, 0.1379, 0.0478], ["Hf", "4c", 0, 0.4433, 0.25], ["Ge", "4c", 0, 0.7267, 0.25]]}}, "notes_on_the_results": {"notes": ["No lower state came from starting with parallel or opposed spins."]}, "run_times": {"relaxation_and_ground_state": ["The learned potential PET-MAD, first guess at the structure, which DFT may not use (8 atoms): 18 s on 4 vCPUs (AMD EPYC).", "Our DFT code, r²SCAN single point, 8 runs (8 atoms): from 10 s (72 k-points, spin-polarised) to 29 s (750 k-points) on 4 vCPUs (AMD EPYC), summing to 2.3 min.", "Our DFT code, r²SCAN single point, 4 runs (16 atoms, spin-polarised, light settings): from 16 s (120 k-points) to 23 s (150 k-points) on 16 vCPUs (AMD EPYC), summing to 77 s.", "Our DFT code, r²SCAN relaxation, 2 runs (8 atoms): 12 s (288 k-points, 6 steps) and 18 s (750 k-points, 4 steps) on 16 vCPUs (AMD EPYC).", "Our DFT code, r²SCAN single point with band energies (8 atoms, 320 k-points, bands at 295 k-points): 13 s on 16 vCPUs (AMD EPYC).", "Our DFT code, r²SCAN single point with density of states (8 atoms, 144 k-points, 1,152-point k-mesh for the density of states): 26 s on 4 vCPUs (AMD EPYC).", "Our DFT code, r²SCAN+SOC single point with density of states (8 atoms, 144 k-points, 1,152-point k-mesh for the density of states): 27 s on 16 vCPUs (AMD EPYC).", "Together these used 51 vCPU-minutes."]}}